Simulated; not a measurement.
{"material": "amorphous Si₅₃B₃₆Zr₁₁ oxide", "nominal_atomic_percent": {"B": 12.77, "O": 64.54, "Si": 18.79, "Zr": 3.9}, "how_its_cells_were_made": "The learned potential PET-MAD-S 1.6 cooled 6 melts of about 97 atoms (starting temperature 4100 to 4500 K) at 110 to 120 K/ps, with its pressure corrected to DFT's, to 45% of their starting temperature, and then to 300 K in a few ps. VASP, in r²SCAN+rVV10 without spin, then relaxed each glass's atoms and volume at 0 K. Springs kept the hot anions from pairing. So fast a quench leaves more disorder than a real glass has, and the composition may really crystallise or unmix.", "cells": 6, "density": {"method": "The volume that VASP's r²SCAN+rVV10 gave after the learned potential's quench.", "known_error": "It was 4% from the measured density (root mean square) in 45 oxide glasses and dense films.", "caution": "Some of these results are doubtful; see the notes after them.", "g_per_cm3": 2.48, "notes_on_the_results": {"caution": ["In cell 4, 7.4% of the volume lies over 2.2 Å from any atom, where another cell of this glass has 1%. Such holes can put the density, the conductivity and the dielectric constants far under a dense film's."]}}, "thermal_conductivity": {"method": "Calculated by the harmonic theory of Allen and Feldman, in r²SCAN+rVV10 without spin, by our plane-wave PAW DFT code. That relaxed each cell's atoms again at its volume, to 0.003 eV/Å, and found its force constants by perturbation theory, at 500 eV and Γ. They were interpolated to 4×4×4 wavevectors, with the long-ranged forces of the Born charges. A mode's diffusivity sums its couplings to the others by the heat flux, and we gave that sum's delta function a Gaussian's standard deviation of 1.6 to 1.7 meV, which is four spacings of the lower half of the modes. The modes have Bose–Einstein statistics, and the structure is frozen at every temperature. Anharmonicity, the long free paths of sound waves, any electrons' heat and a film's interfaces are left out.", "known_error": "It usually reads low, and it failed its check on films. For about 55 bulk oxide glasses at room temperature, it gave a median 0.8 of the measured value, and 0.65 to 1.1 for eight in ten. About a quarter of those were measured as diffusivities, which we multiplied by our own heat capacities. For 19 oxide and nitride films the median was 0.8 too, but that range was 0.5 to 1.6, and it predicted the changes between one laboratory's films no better than assuming none. In–Zn and In–Ga–Zn oxides read 0.45 to 0.75, and no oxide of Hf or Zr could be checked. Other temperatures are nearly unchecked, and the cold values can be much lower still, as Si₃N₄'s was at 100 K.", "numerical_tests": "In tests on three to fourteen oxide cells each, other k-points, a higher cutoff or HSE06 moved the value at 300 K by under 2%. Twice the atoms moved Al₂O₃'s by 2%, and SiO₂'s by −1 ± 8%. VASP's force constants, with our own sum, agreed within 3% in two cells.", "at_300_k_w_per_m_k": 0.717, "its_standard_error_over_the_cells": 0.03, "by_cell_at_300_k_w_per_m_k": {"1": 0.814, "2": 0.741, "3": 0.762, "4": 0.675, "5": 0.661, "6": 0.651}, "thermal_diffusivity_at_300_k_mm2_per_s": 0.411, "by_temperature_w_per_m_k": {"100 K": 0.377, "150 K": 0.506, "200 K": 0.597, "250 K": 0.665, "300 K": 0.717, "400 K": 0.792, "500 K": 0.842, "600 K": 0.876}}, "minimum_thermal_conductivity": {"method": "Cahill and Pohl's formula, for comparison, with the speeds of sound from Voigt's averages of VASP's r²SCAN+rVV10 elastic constants. For those a learned potential proposed how the ions follow a strain.", "known_error": "For about 75 oxides and nitrides, the value at 300 K was a median 1.0 times the measured one, and 0.7 to 1.6 for eight in ten. Such cells' Young's moduli average about a fifth under the measured ones, so the speeds are probably a tenth low.", "longitudinal_and_transverse_speeds_km_per_s": [5.0, 2.95], "at_300_k_w_per_m_k": 0.95, "at_high_temperature_w_per_m_k": 1.1}, "thermodynamics": {"method": "Our harmonic sums over the same r²SCAN+rVV10 modes of our DFT code, at constant volume.", "known_error": "They weren't checked against measurements. They leave out anharmonicity, expansion, the glass transition and the configurational entropy.", "heat_capacity_j_per_g_k": {"100 K": 0.266, "150 K": 0.402, "200 K": 0.519, "250 K": 0.618, "300 K": 0.703, "400 K": 0.835, "500 K": 0.928, "600 K": 0.994}, "vibrational_entropy_at_300_k_j_per_k_and_mole_of_atoms": 14.5, "zero_point_energy_mev_per_atom": 109.0}, "vibrations": {"method": "Our sums over the same harmonic r²SCAN+rVV10 modes and Allen–Feldman diffusivities of our DFT code, with the cells pooled. A participation ratio is 1 where all atoms share a mode's energy equally.", "known_error": "They weren't checked against measurements. In four cells of various glasses, VASP's wavenumbers agreed within about 5 cm⁻¹ (root mean square). So small a cell describes the lowest band poorly, and overstates a localised mode's participation ratio.", "columns": ["per cent of the modes", "their mean diffusivity in mm²/s", "per cent of the conductivity at 300 K", "their mean participation ratio at Γ", "per cent of the infrared intensity at Γ, by the Born charges of every cell"], "by_wavenumber_per_cm": {"0 to 100": [7.3, 0.746, 22.6, 0.41, 0.1], "100 to 200": [12.0, 0.574, 27.7, 0.41, 0.4], "200 to 300": [10.9, 0.433, 17.6, 0.4, 1.1], "300 to 400": [10.9, 0.338, 12.2, 0.42, 3.3], "400 to 500": [9.8, 0.285, 8.1, 0.4, 6.6], "500 to 600": [6.7, 0.221, 3.6, 0.29, 4.4], "600 to 700": [7.5, 0.21, 3.1, 0.23, 4.6], "700 to 800": [6.0, 0.244, 2.3, 0.27, 4.8], "800 to 900": [4.3, 0.122, 0.7, 0.18, 4.5], "900 to 1000": [5.1, 0.105, 0.5, 0.15, 10.2], "1000 to 1100": [5.7, 0.171, 0.7, 0.15, 18.1], "1100 to 1200": [5.4, 0.178, 0.5, 0.15, 12.1], "1200 to 1300": [1.9, 0.11, 0.1, 0.07, 6.1], "1300 to 1400": [3.5, 0.252, 0.2, 0.09, 14.7], "1400 to 1500": [2.6, 0.232, 0.1, 0.09, 7.6], "1500 to 1600": [0.4, 0.128, 0.0, 0.04, 1.2], "1600 to 1700": [0.1, 0.001, 0.0, 0.04, 0.0]}}, "dielectric_response": {"method": "Perturbation theory in r²SCAN+rVV10 by our DFT code, on a shifted 2×2×2 mesh, with the ions' part from the harmonic modes at Γ. One soft mode can dominate that part in a cell, so these are medians over every cell.", "known_error": "These weren't themselves checked against measurements. In 356 oxide cells both constants were a median 2% above those of a method in VASP, whose static constant erred by about 25% against measured oxides. That one was 1.6 to 1.8 times too high for five of nine films with much La or Zr, and only 0.4 to 0.6 of the four highest measured constants, those of Nb₂O₅, SrTa₂O₆, LaLuO₃ and a bismuth borate.", "electronic_dielectric_constant": 2.36, "static_dielectric_constant": 4.67, "mean_born_charges_e": {"B": 2.26, "O": -1.67, "Si": 3.33, "Zr": 4.3}}, "run_times": ["r²SCAN+rVV10 relaxation, perturbation theory with a field and Allen–Feldman sums in our DFT code, 6 runs (96 to 101 atoms): 367 to 437 s each on 16 vCPUs (AMD EPYC)."]}